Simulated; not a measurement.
{"molecule": "PtBr3", "what": "The cross section and rate for the ionisation of platinum tribromide by electrons, with its polarisability, in the gas", "formula": "Br3Pt", "about": "Each species is calculated as one molecule in vacuum, in its lowest form found. Molecules are chosen to fill series, and some have never been made.", "series": ["The ions of MBr3, in the gas", "The ions of PtX3, in the gas", "The ions of PtBrₙ, in the gas"], "method": {"structure": "The lowest form found of the neutral, a doublet, from starts that the learned potential OrbMol-v2 proposed. It was relaxed in ωB97X-D3(BJ), in PySCF.", "cross_section": "The binary-encounter-Bethe (BEB) model of Kim and Rudd (Phys. Rev. A 50, 3954), a formula with no fitted constant, on the binding and kinetic energies of Hartree–Fock orbitals from PySCF 2.15.1. Those are in def2-TZVP. The level with the largest share (48%) of the orbital that ωB97X-D3(BJ)'s ion lacks is moved to ωB97M-V's vertical ionisation energy, as is any that lies above that, and the others keep Hartree–Fock's energies, which are often too deep. The rates depend strongly on those levels, so they're rougher than the peak. It's the total over all the ions that a collision gives, but leaves out excitation followed by autoionisation. Orbitals of like energies are listed together. Atoms beyond Ne have that basis uncontracted, and SBKJC core potentials, after Huo and Kim (Chem. Phys. Lett. 319, 576). Ionisation from those cores is left out.", "on_G₀W₀'s_levels": "The same sum, on ωB97X-D3(BJ)'s orbitals in that basis, with their binding energies from PySCF's G₀W₀ (density-fitted, by analytic continuation), and with no level moved. Each estimates a band of the photoelectron spectrum, without spin–orbit coupling, though beyond about 20 eV a real band often breaks up into satellites. Levels that DFT puts deeper than 40 eV only keep DFT's energies, and are marked so. A level's make-up is Löwdin's, in the free atoms' orbitals. Each spin has levels of its own, which only roughly stand for the ion's multiplets.", "dipole_and_polarisability": "ωB97M-V without its VV10 term, in PySCF, with all electrons in x2c-TZVPPall and diffuse functions. The polarisability is the electronic part alone, from the dipole in small static fields."}, "checks_against_measurements": ["On 1 measured peak cross section of a transition metal's compound, BEB on Hartree–Fock's levels is off by 0.30 Å² (2.0%), but that is too few to judge. BEB on G₀W₀'s levels is off by 9.7%.", "The rates, and the cross sections away from the peak, aren't checked.", "On 23 measured first photoelectron bands of transition metals' compounds (mostly closed shells), G₀W₀ is off by a mean of 0.25 eV (2.6%) and at most 0.7 eV, which passes the limit of 5% that was set beforehand. Their deeper levels aren't checked.", "On 16 measured polarisabilities (of hydrides, halides, three metallocenes and OsO4), ωB97M-V is off by a mean of 0.31 Å³ (3.6%), which passes the limit of 6% that was set beforehand, as do its trends. It had no case like this one, so this counts as unchecked."], "vertical_ionisation_energy_eV": {"ωB97M-V": 9.86, "PBE0-D3(BJ)": 9.51, "r²SCAN-D4": 9.26, "B2GP-PLYP-D3(BJ)": 9.8, "CCSD(T)": 9.67}, "Hartree–Fock_orbitals_[binding_eV,kinetic_eV,electrons]": [[10.9, 21.9, 2], [10.9, 26.1, 1, "moved to the ionisation energy"], [11.4, 26.2, 4], [12.0, 22.5, 1], [12.2, 18.0, 2], [12.4, 21.7, 1], [12.5, 18.1, 1], [12.9, 20.8, 2], [13.2, 30.7, 1], [13.3, 41.4, 1], [14.9, 31.1, 1], [15.5, 56.6, 1], [15.9, 54.1, 1], [16.2, 60.4, 1], [16.6, 40.3, 1], [17.0, 41.0, 1], [17.0, 51.8, 1], [17.6, 57.6, 2], [28.2, 14.7, 4], [28.9, 13.8, 2], [73.4, 64.3, 3], [75.8, 64.0, 3], [124.7, 49.1, 2]], "BEB_cross_section_Å²": {"10 eV": 0.0102, "12 eV": 0.434, "15 eV": 2.71, "20 eV": 6.66, "30 eV": 11.6, "50 eV": 15.4, "70 eV": 15.9, "100 eV": 15.2, "200 eV": 11.8, "500 eV": 6.85, "1000 eV": 4.13}, "its_peak": {"eV": 68, "Å²": 15.9}, "BEB_rate_coefficient_for_Maxwellian_electrons_m³_per_s": {"kT = 2 eV": {"value": 3.8e-16, "with_the_methods'_highest_and_lowest_ionisation_energies": [3.8e-16, 4.1e-16]}, "kT = 3 eV": {"value": 3.4e-15, "with_the_methods'_highest_and_lowest_ionisation_energies": [3.4e-15, 3.6e-15]}, "kT = 5 eV": {"value": 2.3e-14, "with_the_methods'_highest_and_lowest_ionisation_energies": [2.3e-14, 2.4e-14]}, "kT = 10 eV": {"value": 1.2e-13, "with_the_methods'_highest_and_lowest_ionisation_energies": [1.2e-13, 1.2e-13]}}, "on_G₀W₀'s_levels": {"G₀W₀_levels_[binding_eV,kinetic_eV,electrons,make-up]": [[9.7, 37.0, 1, "73% Br 4p, 27% Pt 5d"], [10.0, 28.2, 1, "85% Br 4p"], [10.0, 36.7, 1, "74% Br 4p, 26% Pt 5d"], [10.2, 31.0, 1, "81% Br 4p"], [10.2, 34.8, 1, "77% Br 4p, 23% Pt 5d"], [10.3, 21.3, 2, "98% Br 4p"], [10.8, 22.9, 1, "88% Br 4p"], [11.2, 33.7, 2, "56% Br 4p, 34% Pt 5d"], [11.3, 28.3, 1, "68% Br 4p, 22% Pt 5d"], [11.4, 34.3, 1, "58% Br 4p, 35% Pt 5d"], [11.7, 22.5, 1, "87% Br 4p"], [12.1, 21.1, 2, "96% Br 4p"], [12.1, 32.1, 1, "54% Br 4p, 45% Pt 5d"], [12.6, 50.0, 2, "77% Pt 5d, 22% Br 4p"], [13.6, 36.0, 2, "51% Br 4p, 40% Pt 5d"], [13.6, 48.6, 1, "76% Pt 5d, 24% Br 4p"], [14.0, 44.5, 2, "71% Pt 5d, 28% Br 4p"], [14.7, 33.6, 2, "52% Br 4p, 36% Pt 5d"], [24.1, 14.9, 4, "96% Br 4s"], [24.6, 14.0, 2, "83% Br 4s"], [65.6, 64.6, 5, "100% Pt 5p", "DFT's"], [66.6, 64.5, 1, "99% Pt 5p", "DFT's"], [111.7, 50.3, 2, "99% Pt 5s", "DFT's"]], "BEB_cross_section_Å²": {"10 eV": 0.0182, "12 eV": 1.14, "15 eV": 4.21, "20 eV": 8.94, "30 eV": 14.6, "50 eV": 18.6, "70 eV": 19.0, "100 eV": 18.0, "200 eV": 13.8, "500 eV": 7.93, "1000 eV": 4.76}, "its_peak": {"eV": 64, "Å²": 19.0}, "BEB_rate_coefficient_for_Maxwellian_electrons_m³_per_s": {"kT = 2 eV": 6.5e-16, "kT = 3 eV": 5.2e-15, "kT = 5 eV": 3.2e-14, "kT = 10 eV": 1.5e-13}, "agreement": "Its first level, at 9.74 eV, is 2% below ωB97M-V's vertical ionisation energy without its spin–orbit shift. Its peak is 19% above that on Hartree–Fock's levels, and its rate at kT = 3 eV is 53% above theirs."}, "in_ωB97M-V": {"dipole_moment_D": 1.15, "mean_polarisability_Å³": 18.2}, "atoms_in_ωB97X-D3(BJ)_Å": "Pt 0.000 0.000 0.000; Br -0.591 1.110 -1.974; Br -2.084 0.279 0.981; Br 2.211 -0.309 -0.633", "run_times": ["ωB97X-D3(BJ) relaxations of a neutral species, with its vibrations, and its single points in four functionals and with spin–orbit coupling, and its ions at that structure, its Hartree–Fock orbitals and its dipole in small fields, in PySCF (4 atoms): 1,190 s on 8 vCPUs (AMD EPYC).", "ωB97X-D3(BJ) single points of a neutral and its cation, with the neutral's Hartree–Fock orbitals and G0W0 levels, in PySCF (4 atoms): 201 s on 4 vCPUs (AMD EPYC)."]}